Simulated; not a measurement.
{"formula": "KRhAs2O7", "space_group": "P-1", "property": "spin–orbit splittings at the band edges", "method": {"name": "r²SCAN with spin–orbit coupling", "program": "dft", "known_error": "In our tests on 11 semiconductors with no atom heavier than tellurium, r²SCAN's split-off energies were typically 5% under the measured ones (in Carrier and Wei, arXiv:cond-mat/0403409), while its gaps are usually too narrow, and its spin splittings have had only one test against measurement (Sakano et al., arXiv:1205.3005)."}, "notes": ["The bands, and so the gap, were made self-consistent with spin–orbit coupling, with no atom moved.", "The crystal has an inversion, which with time reversal keeps every level twofold, so no band's spins are split.", "Coordinates of k are in the reciprocal axes of the conventional cell.", "The remaining notes are on the crystal's structure and ground state.", "In our tests on compounds of Rh, Ir, Pd, Pt or Au with oxygen or a halogen, the gap in r²SCAN was typically 30 to 50% narrower than HSE06's, which may itself be too wide."], "values": {"r²SCAN_gap_without_the_coupling_eV": 1.87, "r²SCAN_gap_with_the_coupling_eV": 1.87, "valence_top_at": "zone-boundary point k = (0.5, 0, 0)", "conduction_bottom_at": "Γ", "valence_spin_splitting_meV": 0, "valence_spin_splitting_coefficient_α_eV_Å": 0, "conduction_spin_splitting_meV": 0, "conduction_spin_splitting_coefficient_α_eV_Å": 0}, "structure": {"cell": {"a": 6.348, "b": 6.446, "c": 8.158, "alpha": 96.04, "beta": 104.36, "gamma": 104.21}, "sites": [["K", "1a", 0, 0, 0], ["K", "1b", 0, 0, 0.5], ["Rh", "2i", 0.3755, 0.6954, 0.2242], ["As", "2i", 0.1738, 0.4604, 0.81], ["As", "2i", 0.4821, 0.249, 0.333], ["O", "2i", 0.0892, 0.7069, 0.2852], ["O", "2i", 0.1996, 0.6547, 0.9726], ["O", "2i", 0.2357, 0.6013, 0.6434], ["O", "2i", 0.3025, 0.3718, 0.219], ["O", "2i", 0.3307, 0.2844, 0.8391], ["O", "2i", 0.4319, 0.0134, 0.2034], ["O", "2i", 0.4358, 0.2312, 0.5257]], "relaxed_in": "r²SCAN", "starting_structure": "a guess, made by putting other elements into another crystal's structure, and relaxing or resizing it with learned potentials"}, "ground_state": {"method": "r²SCAN", "program": "dft", "energy_above_hull_meV_per_atom": 0, "magnetic_order": "none"}, "notes_on_the_results": {"notes": ["Without the coupling, neither edge is a threefold level that lies clear of the other bands, so no split-off energy is given."]}, "run_times": {"this_property": ["r²SCAN+SOC single point with band energies (22 atoms, 40 k-points, with a search for the band edges over many further k-points): 47 s on 16 vCPUs (Intel Xeon)."]}}